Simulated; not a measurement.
{"formula": "CaPd2GaSi", "space_group": "P4/nmm", "property": "electric field gradients and quadrupole couplings", "method": {"name": "r²SCAN", "program": "our DFT code", "known_error": "In our tests on 74 crystals, 83 quadrupole couplings of various elements lay typically 10% from the measured ones, and within 25% four times in five, though small ones can be far off."}, "notes": ["The gradients are for atoms at rest. Vzz is the tensor's principal value of largest size. A coupling is the size of eQVzz/h, for the isotope's tabulated quadrupole moment Q (Stone, IAEA, INDC(NDS)-0833, 2021). A site's number counts its element's sites in the structure's order."], "caution": "Some of these results are doubtful; see the notes after them.", "values": {"sites": {"Ca": {"Vzz_1e21_V_per_m2": 1.16, "asymmetry": 0.0, "isotope": "43Ca", "quadrupole_coupling_size_MHz": 1.14, "highest_NQR_line_MHz": 0.245}, "Pd1": {"Vzz_1e21_V_per_m2": 4.2, "asymmetry": 0.0, "isotope": "105Pd", "quadrupole_coupling_size_MHz": 67.0, "highest_NQR_line_MHz": 20.1}, "Pd2": {"Vzz_1e21_V_per_m2": -2.81, "asymmetry": 0.0, "isotope": "105Pd", "quadrupole_coupling_size_MHz": 44.8, "highest_NQR_line_MHz": 13.4}, "Ga": {"Vzz_1e21_V_per_m2": -3.4, "asymmetry": 0.0, "Vzz_axis": "along c", "isotope": "69Ga", "quadrupole_coupling_size_MHz": 14.1, "highest_NQR_line_MHz": 7.03}, "Si": {"Vzz_1e21_V_per_m2": -0.86, "asymmetry": 0.0}}}, "structure": {"origin_choice": 2, "cell": {"a": 4.199, "c": 10.242}, "sites": [["Ca", "2c", 0.25, 0.25, 0.2462], ["Pd", "2a", 0.75, 0.25, 0], ["Pd", "2c", 0.25, 0.25, 0.6445], ["Ga", "2b", 0.75, 0.25, 0.5], ["Si", "2c", 0.25, 0.25, 0.877]], "relaxed_in": "r²SCAN", "starting_structure": "a calculated one from the Open Quantum Materials Database"}, "ground_state": {"method": "r²SCAN", "program": "our DFT code", "energy_above_hull_meV_per_atom": 4, "magnetic_order": "none"}, "notes_on_the_results": {"notes": ["By Löwdin's projections, Ga's p orbital along the axis of Vzz holds 0.85 electrons, and the two across it 0.70 each on average. These counts move charge from anions to cations, so they compare only between sites with like neighbours, and to about 0.03 electron. In our tests an imbalance of under 0.2 electron followed the gradient poorly.", "The gradient at Pd1 and Pd2 is what is left of large parts that cancel. In our repeats of gradients over 0.3 × 10²¹ V/m² that passed our other checks, our DFT code's and VASP's sizes differed by over a quarter at 3 of 36 sites of Pd and 12 of 55 of Pt.", "At Ca, Pd1, Pd2 and Si, a coarser mesh of k-points may change the gradient by up to a quarter, or by 0.04 × 10²¹ V/m² where it is small."]}, "run_times": {"this_property": ["Our DFT code, r²SCAN single point with electric field gradients (10 atoms, 2,250 k-points): 16 s on 16 vCPUs (AMD EPYC).", "Our DFT code, r²SCAN single point with electric field gradients (10 atoms, 1,024 k-points): 31 s on 4 vCPUs (AMD EPYC).", "Our DFT code, r²SCAN single point (10 atoms, 486 k-points): 25 s on 4 vCPUs (AMD EPYC).", "Together these used 8.0 vCPU-minutes."]}}